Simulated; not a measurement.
{"formula": "C12H16N2O2S", "space_group": "P-1", "property": "refractive index and optical absorption", "method": {"name": "r²SCAN+rVV10 by independent particles, moved to HSE06's gap, without excitons, local fields, phonons or spin–orbit coupling", "program": "dft", "known_error": "In our tests on three crystals of molecules or rare-gas atoms the refractive index was 6 to 9% too high, partly because their relaxed cells are denser than the measured ones."}, "notes": ["Local fields, which are strong in a molecule or a molecular ion, would lower the index most along its bonds, and can halve the birefringence, though they hardly changed a carbonate's.", "The onsets rest on HSE06's gap, which is too narrow in such crystals, and leave out excitons, which lower a real edge and so take back much of that error, or reverse it. In our two tests, that gap lay 0.3 and 0.4 eV above the measured edge of absorption.", "Coordinates of k are in the reciprocal axes of the conventional cell.", "The remaining notes are on the crystal's structure and ground state.", "In a crystal of molecules, the gap in r²SCAN+rVV10 was typically 35 to 45% narrower than by G₀W₀ in our tests."], "values": {"refractive_index_at_long_wavelengths": 1.71, "electronic_permittivity": 2.93, "refractive_index_at_589_nm": 1.74, "refractive_index_at_589_nm_by_polarisation": {"at 27° from b": 1.67, "at 44° from a": 1.76, "at 31° from c": 1.8}, "birefringence_at_long_wavelengths": 0.117, "birefringence_at_589_nm": 0.134, "abbe_number": 30, "onset_of_direct_absorption_at_1_per_μm_eV": 4.82, "onset_above_band_gap_eV": 0.07, "onset_of_direct_absorption_at_10_per_μm_eV": 4.85, "direct_absorption_at_589_nm_per_μm": 0, "efficiency_of_an_ideal_solar_cell_0.5_μm_thick_by_direct_absorption_percent": 0.0}, "structure": {"cell": {"a": 8.159, "b": 8.21, "c": 10.274, "alpha": 99.83, "beta": 107.41, "gamma": 109.88}, "sites": [["C", "2i", 0.029, 0.2173, 0.478], ["C", "2i", 0.0581, 0.402, 0.7016], ["C", "2i", 0.1208, 0.1641, 0.3821], ["C", "2i", 0.14, 0.3472, 0.6123], ["C", "2i", 0.138, 0.6734, 0.3443], ["C", "2i", 0.1674, 0.8575, 0.5648], ["C", "2i", 0.2298, 0.9917, 0.9687], ["C", "2i", 0.252, 0.8037, 0.4773], ["C", "2i", 0.2656, 0.1784, 0.9446], ["C", "2i", 0.3438, 0.0351, 0.1257], ["C", "2i", 0.4553, 0.2366, 0.193], ["C", "2i", 0.4556, 0.3088, 0.0655], ["H", "2i", 0.049, 0.0191, 0.3239], ["H", "2i", 0.0803, 0.9055, 0.9383], ["H", "2i", 0.1153, 0.238, 0.3028], ["H", "2i", 0.1448, 0.5022, 0.8059], ["H", "2i", 0.1232, 0.7012, 0.0413], ["H", "2i", 0.1547, 0.2191, 0.955], ["H", "2i", 0.2574, 0.9607, 0.6675], ["H", "2i", 0.2687, 0.1972, 0.443], ["H", "2i", 0.2673, 0.1793, 0.839], ["H", "2i", 0.2923, 0.4036, 0.647], ["H", "2i", 0.2808, 0.9131, 0.9058], ["H", "2i", 0.3813, 0.2912, 0.249], ["H", "2i", 0.4043, 0.8616, 0.5124], ["H", "2i", 0.43, 0.6987, 0.9663], ["H", "2i", 0.4051, 0.7296, 0.7278], ["H", "2i", 0.4733, 0.4497, 0.0894], ["O", "2i", 0.1131, 0.4306, 0.1303], ["O", "2i", 0.4319, 0.6447, 0.3137], ["N", "2i", 0.2505, 0.7414, 0.124], ["N", "2i", 0.3573, 0.9251, 0.1982], ["S", "2i", 0.2413, 0.6096, 0.2293]], "relaxed_in": "r²SCAN+rVV10", "starting_structure": "a measured one from the Crystallography Open Database"}, "ground_state": {"method": "r²SCAN+rVV10", "program": "dft", "energy_above_hull_meV_per_atom": 211, "magnetic_order": "none"}, "notes_on_the_results": {"notes": ["Every transition is moved up by 0.90 eV, which makes the least direct gap 4.82 eV, as in HSE06. The band gap in HSE06 is 4.75 eV, and without phonons nothing is absorbed between the two.", "The transition across r²SCAN+rVV10's least direct gap, at the zone-boundary point k = (0, 0, 0.5), is allowed: its Kane energy 2|p|²/m is 1.07 eV, as a mean over polarisations.", "Some polarisation reaches 1 per μm at 4.82 eV, and at 5.19 eV all of them do, a spread of 0.37 eV. The first polarisation lies at 28° from c and the last at 49° from a, 84° apart.", "Up to 12 eV, the mean ε₂, smoothed by 0.1 eV, has peaks of 1.7 at 5.0 eV and 4.8 at 5.8 eV.", "The remaining notes are on the crystal's structure and ground state.", "Its volume ends 6% smaller than in the measured structure from which it began. The calculation leaves out thermal and zero-point expansion."]}, "run_times": {"this_property": ["HSE06 single point with band energies (66 atoms, 12 k-points, bands at 8 k-points): 25 s on 16 vCPUs (AMD EPYC).", "r²SCAN+rVV10 single point with independent-particle optics (66 atoms, 36 k-points, 242 bands, k·p interpolation between the k-points): 47 s on 16 vCPUs (AMD EPYC).", "r²SCAN+rVV10 single point with independent-particle optics (66 atoms, 36 k-points, 1 k-point for the optics, 96 empty bands): 35 s on 16 vCPUs (AMD EPYC).", "Together these used 29 vCPU-minutes."]}}